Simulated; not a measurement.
{"formula": "ScNb3In2C2", "space_group": "P3m1", "property": "orbital make-up of the electronic states", "method": {"name": "r²SCAN, with Löwdin's projections of the states", "program": "our DFT code", "known_error": "In our tests on 61 crystals, our DFT code and VASP agreed within 0.05 eV on a centre and 1 point on a share nine times in ten, but another choice of orbitals often changes a share by 10 to 60% of itself, and typically moves a centre by 0.1 eV, or by 0.3 for an early metal's d and 0.7 for a metal's p."}, "notes": ["Our DFT code projects the states on free atoms' orbitals, made orthogonal by Löwdin's method, and our own script averages over energy, so counts and shares are approximate.", "A shell's centre is the mean energy of the middle 80% of its filled states, over all its element's atoms, and its marks are the means around their 10% and 90% points. Its count includes its share of the bonds, so a formally empty shell has one too.", "Energies are from the Fermi level, and states are counted down to −17 eV. A shell may have gaps between its marks, so its centre is a mean and needn't be a level. Weight in a distant band can pull a mark far out, and the centre too.", "Densities of states are of both spins, and are converged to about 5%, except beside narrow peaks and in dips. Those at the Fermi level are averaged over about 0.1 eV, so beside a steep edge they take in its tail.", "The rest of the states lies in shells that aren't named, such as most elements' outer s, or in no orbital, as between the atoms. Most metals' empty p shells aren't projected on, so their neighbours' counts and shares take in part of that weight.", "The d shell of Sc is wide enough to take in part of the neighbours' states, so its weight in the filled states and at the Fermi level can be too high.", "These states are calculated without spin–orbit coupling, which would split In 5p."], "values": {"filled_shells": {"Sc 3d": {"electrons_per_atom": 1.8, "centre_eV": -2.27, "lower_mark_eV": null, "upper_mark_eV": -0.6}, "Nb 4d": {"electrons_per_atom": 4.1, "centre_eV": -2.95, "lower_mark_eV": null, "upper_mark_eV": -0.6}, "In 5s": {"electrons_per_atom": 1.1, "centre_eV": -5.62, "lower_mark_eV": -8.4, "upper_mark_eV": -2.2}, "In 5p": {"electrons_per_atom": 2.2, "centre_eV": -2.93, "lower_mark_eV": null, "upper_mark_eV": -0.9}, "C 2p": {"electrons_per_atom": 3.2, "centre_eV": -4.07, "lower_mark_eV": -5.5, "upper_mark_eV": -2.4}}, "states_at_the_fermi_level_per_eV_per_atom": 0.24, "mean_states_per_eV_per_atom_in_ranges_from_the_fermi_level": {"−1.5 to 0 eV": 0.45, "−0.3 to 0 eV": 0.34, "0 to 0.3 eV": 0.31, "0 to 1.5 eV": 0.49}, "shares_at_the_fermi_level_percent": {"Nb 4d": 71, "In 5p": 11, "Sc 3d": 10, "C 2p": 4, "In 5s": 1, "the rest": 3}, "states_at_the_fermi_level_per_eV_per_atom_of_its_element": {"Sc 3d": 0.19, "Nb 4d": 0.45, "In 5s": 0.009, "In 5p": 0.11, "C 2p": 0.037}}, "structure": {"cell": {"a": 3.208, "c": 14.617}, "sites": [["Sc", "1a", 0, 0, 0], ["Nb", "1a", 0, 0, 0.3414], ["Nb", "1b", "1/3", "2/3", 0.5027], ["Nb", "1b", "1/3", "2/3", 0.8327], ["In", "1a", 0, 0, 0.6678], ["In", "1b", "1/3", "2/3", 0.1745], ["C", "1c", "2/3", "1/3", 0.4213], ["C", "1c", "2/3", "1/3", 0.9123]], "relaxed_in": "r²SCAN", "starting_structure": "a calculated one, made by putting other elements into a structure from the Materials Project or the Crystallography Open Database and relaxing it with the learned potential PET-OMat"}, "ground_state": {"method": "r²SCAN", "program": "our DFT code", "energy_above_hull_meV_per_atom": 10, "magnetic_order": "none"}, "notes_on_the_results": {"notes": ["Part of Sc 3d lies far down, among the s bands, which pull its lower mark down to −7.1 eV, so that isn't given as a value.", "Part of Nb 4d lies far down, among the s bands, which pull its lower mark down to −7.4 eV, so that isn't given as a value.", "Part of In 5p lies far down, among the s bands, which pull its lower mark down to −7.1 eV, so that isn't given as a value.", "Within 1.5 eV of the Fermi level the density of states, per eV and atom and averaged over about 0.1 eV, is highest (0.76) at −0.95 eV. It stays above half of that from −1.28 to −0.53 eV. Within 1.5 eV of the Fermi level it is lowest (0.23) at +0.05 eV."]}, "run_times": {"this_property": ["Our DFT code, r²SCAN single point with density of states (8 atoms, 507 k-points, 2,880-point k-mesh for the density of states): 23 s on 16 vCPUs (AMD EPYC)."]}}